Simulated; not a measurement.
{"formula": "SrAg2SiSe2S2", "space_group": "C2", "property": "surface energy and band edges", "of": {"face": "(1 0 -1)", "termination": "Se, with S at 0.08 Å beneath it as cut"}, "method": {"name": "r²SCAN on a slab, with HSE06 for the band edges that are marked so", "program": "dft", "known_error": "In our tests on ten faces, ionisation energies were on average 0.4 eV off in HSE06 and 0.8 in r²SCAN, and up to 1.1 and 1.7 too low (MgO), and seven faces' affinities 0.3 and 0.4 eV off on average, and up to 0.9 and 1.2; the surface energy is untested."}, "notes": ["The cut breaks 3.7 Ag–S (2.71 Å), 3.7 Ag–Se (2.88 Å), 3.7 Sr–S (3.40 Å) and 3.7 Sr–Se (3.30 Å) bonds per nm², for the two new faces together.", "The slab is bare and stoichiometric. A learned potential (PET-OMat) chose its cut and starting positions, from which r²SCAN relaxed it, with its middle held. A reconstruction may have been missed.", "The remaining notes are on the crystal's structure and ground state.", "r²SCAN puts Cu's and Ag's filled d levels too high, so such a compound's gap is typically 0.6 to 1.1 eV too narrow, and can close."], "values": {"surface_energy_J_per_m2": 0.28, "ionisation_energy_eV": 4.87, "electron_affinity_eV": 4.01, "ionisation_energy_hse06_eV": 5.21, "electron_affinity_hse06_eV": 3.86, "gap_at_face_eV": 0.86, "tensile_surface_stress_averaged_over_directions_N_per_m": 1.1, "outer_atoms_move_out_from_slab_middle_A": {"Se": 0.11}}, "structure": {"cell": {"a": 10.352, "b": 6.9, "c": 7.039, "beta": 131.32}, "sites": [["Ag", "4c", 0.1958, 0, 0.6815], ["Sr", "2a", 0, 1.0045, 0], ["Si", "2b", 0, 0.4922, 0.5], ["Se", "4c", 0.1583, 0.6876, 0.849], ["S", "4c", 0.1621, 0.3183, 0.4833]], "relaxed_in": "r²SCAN", "starting_structure": "a calculated one from the Open Quantum Materials Database", "slab": {"atoms": 40, "thickness_A": 17.6, "surface_cell": {"a": 6.9, "b": 7.78, "gamma": 90.0}}}, "ground_state": {"method": "r²SCAN", "program": "dft", "energy_above_hull_meV_per_atom": 22, "magnetic_order": "none"}, "run_times": {"this_property": ["The learned potential PET-OMat, first guess at the structure, which DFT may not use (8 atoms): 10 s on 4 vCPUs (AMD EPYC).", "The learned potential PET-OMat, screening and relaxations of candidate slabs, 3 runs (at most 128 atoms): from 46 s (1 face) to 3.9 min (12 faces) on 16 vCPUs, summing to 6.6 min.", "r²SCAN relaxation in a fixed cell, 6 runs (cell with vacuum): from 19 s (24 atoms, 12 k-points, 6 steps) to 2.6 min (64 atoms, 12 k-points, 7 steps) on 16 vCPUs, summing to 6.5 min.", "r²SCAN single point, 7 runs: from 8 s (16 atoms, 105 k-points) to 68 s (64 atoms, 15 k-points, cell with vacuum) on 16 vCPUs, summing to 3.5 min.", "r²SCAN single point, 4 runs: from 32 s to 52 s (both of those: 24 atoms, 9 k-points, cell with vacuum) on 4 vCPUs (Intel Xeon), summing to 2.7 min.", "r²SCAN single point with band energies, 3 runs (cell with vacuum): from 54 s (40 atoms, 20 k-points, bands at 16 k-points) to 2.1 min (64 atoms, 15 k-points, bands at 14 k-points) on 16 vCPUs, summing to 4.3 min.", "r²SCAN single point with band energies (8 atoms, 100 k-points, bands at 1 k-point): 8 s on 4 vCPUs (Intel Xeon).", "HSE06 single point with band energies (8 atoms, 100 k-points, bands at 1 k-point): 37 s on 16 vCPUs (AMD EPYC).", "HSE06 single point (8 atoms, 100 k-points): 83 s on 16 vCPUs (AMD EPYC).", "HSE06 single point, 2 runs (24 atoms, 9 k-points, cell with vacuum): 43 to 79 s each on 16 vCPUs.", "Together these used 6.9 vCPU-hours.", "These runs were for 3 cuts of its faces together."]}}